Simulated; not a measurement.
{"formula": "Lu3AlO6", "space_group": "R-3", "property": "band gap", "method": {"name": "HSE06, without phonons or spin–orbit coupling, but for the values that name the coupling", "program": "dft"}, "notes": ["The change that spin–orbit coupling makes to the gap is from HSE06 made self-consistent with it.", "Coordinates of k are in the reciprocal axes of the conventional cell."], "structure": {"cell": {"a": 9.06, "c": 10.428}, "sites": [["Lu", "18f", 0.0418, 0.2679, 0.2034], ["Al", "3a", 0, 0, 0], ["Al", "3b", 0, 0, 0.5], ["O", "18f", 0.0274, 0.1818, 0.8888], ["O", "18f", 0.0272, 0.1975, 0.4028]], "relaxed_in": "r²SCAN", "starting_structure": "a calculated one from the Materials Project"}, "values": {"band_gap_eV": 6.13, "gap_type": "indirect", "valence_top_at": "zone-boundary point k = (0.5, 0.5, 0)", "conduction_bottom_at": "Γ", "least_direct_gap_eV": 6.31, "least_direct_gap_at": "Γ", "band_gap_with_spin_orbit_eV": 6.11, "least_direct_gap_with_spin_orbit_eV": 6.27}, "ground_state": {"method": "r²SCAN", "program": "dft", "energy_above_hull_meV_per_atom": 33, "band_gap_eV": 4.96, "magnetic_order": "none"}, "notes_on_the_results": {"on_the_method": {"known_error": "In our tests on 19 crystals other than halides to which it gave over 6 eV, HSE06 missed the measured gap, mostly an edge of absorption, by 0.65 eV on average, and was usually too narrow."}}, "run_times": {"this_property": ["HSE06 single point with band energies (20 atoms, 3×3×3 k-mesh, bands at 2 k-points): 24 s on 16 vCPUs (AMD EPYC).", "r²SCAN+SOC single point with band energies (20 atoms, 32 k-points, with a search for the band edges over many further k-points): 14 s on 16 vCPUs (AMD EPYC).", "HSE06+SOC single point with band energies (20 atoms, 3×3×3 k-mesh, bands at 1 k-point): 1.8 min on 32 vCPUs (AMD EPYC).", "Together these used 67 vCPU-minutes."]}}